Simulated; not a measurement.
{"formula": "LiTl2GeCl5", "space_group": "Cmc2_1", "property": "electric field gradients and quadrupole couplings", "method": {"name": "r²SCAN+rVV10", "program": "dft", "known_error": "In our tests on 74 crystals, 83 quadrupole couplings of various elements lay typically 10% from the measured ones, and within 25% four times in five, though small ones can be far off."}, "notes": ["The gradients are for atoms at rest. Vzz is the tensor's principal value of largest size. A coupling is the size of eQVzz/h, for the isotope's tabulated quadrupole moment Q (Stone, IAEA, INDC(NDS)-0833, 2021). A site's number counts its element's sites in the structure's order.", "Spin–orbit coupling is left out, which can move the gradients at and beside Tl. In our tests it moved some heavy elements' by next to nothing, and Bi's in Bi₂Se₃ by over half.", "We haven't compared a gradient at Tl1 and Tl2 with measurement, so the known error doesn't cover it.", "The remaining notes are on the crystal's structure and ground state.", "Without spin–orbit coupling, the gap in r²SCAN+rVV10 of a halide of Tl or Pb is typically about 10% too narrow."], "caution": "Some of these results are doubtful; see the notes after them.", "values": {"sites": {"Li": {"Vzz_1e21_V_per_m2": 0.098, "asymmetry": 0.15, "isotope": "7Li", "quadrupole_coupling_size_MHz": 0.094, "highest_NQR_line_MHz": 0.047}, "Tl1": {"Vzz_1e21_V_per_m2": 5.26, "asymmetry": 0.49}, "Tl2": {"Vzz_1e21_V_per_m2": -7.96, "asymmetry": 0.23}, "Ge": {"Vzz_1e21_V_per_m2": -6.35, "asymmetry": 0.28, "isotope": "73Ge", "quadrupole_coupling_size_MHz": 30.1, "highest_NQR_line_MHz": 4.99}, "Cl1": {"Vzz_1e21_V_per_m2": -1.71, "asymmetry": 0.52, "Vzz_axis": "at 14° to its shortest bond (to Li)", "isotope": "35Cl", "quadrupole_coupling_size_MHz": 3.38, "highest_NQR_line_MHz": 1.76}, "Cl2": {"Vzz_1e21_V_per_m2": 10.2, "asymmetry": 0.26, "Vzz_axis": "towards a neighbouring Ge", "isotope": "35Cl", "quadrupole_coupling_size_MHz": 20.1, "highest_NQR_line_MHz": 10.2}, "Cl3": {"Vzz_1e21_V_per_m2": -4.43, "asymmetry": 0.3, "Vzz_axis": "towards a neighbouring Li", "isotope": "35Cl", "quadrupole_coupling_size_MHz": 8.75, "highest_NQR_line_MHz": 4.44}, "Cl4": {"Vzz_1e21_V_per_m2": -6.72, "asymmetry": 0.59, "Vzz_axis": "along b", "isotope": "35Cl", "quadrupole_coupling_size_MHz": 13.3, "highest_NQR_line_MHz": 7.01}, "Cl5": {"Vzz_1e21_V_per_m2": 2.23, "asymmetry": 0.9, "Vzz_axis": "at 75° to its shortest bond (to Li)", "isotope": "35Cl", "quadrupole_coupling_size_MHz": 4.41, "highest_NQR_line_MHz": 2.48}}}, "structure": {"cell": {"a": 4.023, "b": 18.297, "c": 12.808}, "sites": [["Li", "4a", 0, 0.0601, 0], ["Tl", "4a", 0, 0.3725, 0.1627], ["Tl", "4a", 0, 0.4031, 0.7714], ["Ge", "4a", 0, 0.285, 0.4415], ["Cl", "4a", 0, 0.0019, 0.6576], ["Cl", "4a", 0, 0.1552, 0.4654], ["Cl", "4a", 0, 0.1869, 0.0808], ["Cl", "4a", 0, 0.2249, 0.8044], ["Cl", "4a", 0, 0.4507, 0.4066]], "relaxed_in": "r²SCAN+rVV10", "starting_structure": "a calculated one from the Alexandria database"}, "ground_state": {"method": "r²SCAN+rVV10", "program": "dft", "energy_above_hull_meV_per_atom": 41, "magnetic_order": "none"}, "notes_on_the_results": {"notes": ["By Löwdin's projections, Cl2's p orbital along the axis of Vzz holds 1.65 electrons, and the two across it 1.85 each on average; Cl3's p orbital along the axis of Vzz holds 1.90 electrons, and the two across it 1.78 each on average; Cl4's p orbital along the axis of Vzz holds 1.87 electrons, and the two across it 1.75 each on average. These counts move charge from anions to cations, so they compare only between sites with like neighbours, and to about 0.03 electron. In our tests such counts followed large changes of a gradient, but not always those of about 10%.", "Where the asymmetry is near 1, Vzz's sign and axis say little."]}, "run_times": {"this_property": ["r²SCAN+rVV10 single point with electric field gradients (18 atoms, 80 k-points): 21 s on 16 vCPUs (Intel Xeon).", "r²SCAN+rVV10 single point (18 atoms, 80 k-points): 29 s on 16 vCPUs (Intel Xeon).", "Together these used 13 vCPU-minutes."]}}